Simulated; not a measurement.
{"formula": "CaIr4Si2", "space_group": "P4_2/mnm", "property": "Bader charges", "method": {"name": "r²SCAN, with Bader's analysis of the density", "program": "our DFT code", "known_error": "In our tests on over 100 crystals, our DFT code's and VASP's mean charges of an element differed by 0.01 e in the median, and by about 0.3 e at most, in perchlorates, where our DFT code's match a calculation with all the electrons."}, "notes": ["A Bader charge is not an oxidation state: in a salt it's usually smaller, and in an alloy it also counts how the atoms share the space.", "Our own script averages the atoms' charges, and gives any maximum of the density on a bond between two like atoms of a non-metal or metalloid to those atoms.", "Electrons between the atoms, as in an electride, count as an atom's unless the density has a maximum there.", "The values leave out spin–orbit coupling."], "structure": {"cell": {"a": 7.583, "c": 3.822}, "sites": [["Ca", "2a", 0, 0, 0], ["Ir", "8i", 0.163, 0.5748, 0], ["Si", "4f", 0.2724, 0.2724, 0]], "relaxed_in": "r²SCAN", "starting_structure": "a calculated one from the Alexandria database"}, "values": {"mean_charges_e": {"Ca": 1.41, "Ir": -0.82, "Si": 0.93}, "mean_basin_volumes_Å3": {"Ca": 12.2, "Ir": 19.0, "Si": 10.9}}, "ground_state": {"method": "r²SCAN", "program": "our DFT code", "energy_above_hull_meV_per_atom": 91, "magnetic_order": "none"}, "run_times": {"this_property": ["Our DFT code, r²SCAN single point with Bader charges (14 atoms, 400 k-points): 63 s on 4 vCPUs (Intel Xeon)."]}}